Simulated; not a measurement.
{"material": "amorphous AlN", "defect": "Sc in place of Al", "method": "These results are calculated by density functional theory, in the hybrid HSE06 unless a key names another functional. The film is modelled by 6 periodic cells, with no surface, which were chosen from 12 for a low energy and a wide gap. First the learned potential PET-MAD-S 1.6 quenched them from the melt at about 100 K/ps, with springs to keep hot anions from pairing. r²SCAN then aged each by keeping whichever of over 100 local disturbances lowered it, and r²SCAN+rVV10 relaxed it to zero stress. Plain r²SCAN then relaxed its atoms once more. Each site is a random Al atom of a cell. The film only relaxes about the defect, and isn't melted or annealed with it, so an impurity that was there during growth may be bonded otherwise. Our plane-wave PAW DFT code relaxed each charge at fixed volume and spin, first in r²SCAN (500 eV) from distorted starts and from the neighbouring charges' structures, and then in HSE06 (450 eV) from the best of those, at the k-point (¼, ¼, ¼), with Γ too for the band edges. Spin–orbit coupling and zero-point motion are left out. Charged cells have Kumagai and Oba's correction, and vertical levels that of Gake et al., both in our own code, with the film's dielectric constants from perturbation theory in r²SCAN, at Γ in one to three of its cells.", "known_error": "In our tests, mostly on vacancies, H and main-group guests in oxides and nitrides, a site's thermodynamic level in HSE06 moved by 0.05 eV in VASP at the same structures (root mean square), by 0.2 in a cell four times as large, and by 0.2 with 60% more starts, which moved a mean of six sites by 0.1. Most hardly moved, and a few by 1 eV or more. Those starts moved HSE06's vertical levels by 0.4 eV, and formation energies in both HSE06 and r²SCAN by 0.2, apart from two sites in Si₃N₄. Where we compared them, HSE06's gaps of such cells lay from about 1.5 eV under measured ones (SiO₂ and AlN) to about 1 over (Nb₂O₅), so whether a level near an edge is in a real film's gap isn't settled.", "check_against_measurements": "We found no measured level of an identified defect in an amorphous nitride. In HSE06, eleven vertical levels in amorphous oxides were 0.9 eV from measured absorption, photoemission and detrapping energies (root mean square), which misses our bar of 0.6, though an absorption also has the attraction that these leave out. The error in a change was 1.2 eV, against 2.1 for predicting none. HSE06's thermodynamic levels in two silicate glasses failed against redox potentials in melts: under 80% of pairs were in order, and changes were worse than predicting none. A melt compensates each charge and these cells don't, and the errors follow the defect's charge, by about 1 eV for each unit.", "definitions": "A level is the Fermi level at which two relaxed charges are equal in energy, whatever barrier lies between them. A vertical level keeps the atoms of its first charge, and has no attraction between electron and hole. Each method's edges are its own highest filled and lowest empty levels of the same cell with nothing added. They can be tail states, and they and the film's own traps can lie on the miscoordinated atoms that a fast quench leaves. U is the level at which a charge gains an electron less that at which it loses one. It is given only at sites where every carrier is on or beside the defect, and the spin on the Sc changes in both steps with no bond between anions made or broken, so its mean needn't be the difference of the mean levels. A carrier counts as spread if under about half of it lies in a sphere of 15 atoms' volume. So small a cell can't hold a shallow, hydrogen-like state. A state with no unpaired electron is spin-restricted. Each method has its own state of each charge, which is the lowest that it found, except that one with a spread carrier has to be 0.7 eV lower to count, and one with a carrier trapped elsewhere 0.5 eV. Charges that weren't tried can be lower, as the film itself can trap further carriers. A bond is any contact within 0.45 Å of the covalent radii's sum that no third atom bridges at over 80°. Formation energies have the Fermi level at the method's own valence edge, and exchange atoms with hcp Sc and fcc Al. They leave out what the glass itself gained, where undoing the defect shows a gain. If the Sc held all the change, its formal valence would be the charge plus 3.", "charges_tried": ["+1", "0", "−1"], "sites": 6, "levels": [{"charges": "+1/0", "above_valence_edge_in_hse06_ev": {"mean": 0.42, "standard_deviation": 0.2, "sites": 6}, "below_conduction_edge_in_hse06_ev": {"mean": 3.1, "standard_deviation": 0.24, "sites": 6}, "above_valence_edge_by_site_in_hse06_ev": [0.6, 0.2, 0.54, 0.13, 0.51, 0.55], "above_valence_edge_where_all_carriers_are_on_or_beside_the_defect_in_hse06_ev": {"mean": 0.2, "sites": 1}, "above_valence_edge_in_r2scan_ev": {"mean": -0.01, "standard_deviation": 0.16, "sites": 6}, "notes_on_hse06": ["At 5 of the 6 sites a carrier lies mainly on the film's atoms beyond the defect's first neighbours at charge +1, in a trap that the film has anyway or that the defect made.", "At 1 of the 6 sites the spin changes on the atoms beside the Sc, and hardly on the Sc itself."]}, {"charges": "0/−1", "above_valence_edge_in_hse06_ev": {"mean": 3.39, "standard_deviation": 0.27, "sites": 6}, "below_conduction_edge_in_hse06_ev": {"mean": 0.13, "standard_deviation": 0.22, "sites": 6}, "above_valence_edge_by_site_in_hse06_ev": [3.42, 3.29, 3.39, 3.84, 3.01, 3.36], "above_valence_edge_where_all_carriers_are_on_or_beside_the_defect_in_hse06_ev": {"mean": 3.63, "standard_deviation": 0.3, "sites": 2}, "above_valence_edge_in_r2scan_ev": {"mean": 2.8, "standard_deviation": 0.33, "sites": 6}, "notes_on_hse06": ["At 4 of the 6 sites a carrier lies mainly on the film's atoms beyond the defect's first neighbours at charge −1, in a trap that the film has anyway or that the defect made.", "At 1 of the 6 sites it lies above the conduction edge, so charge −1 is at best metastable."]}], "vertical_levels": [{"from_charge": "+1", "to_charge": "0", "above_valence_edge_in_hse06_ev": {"mean": 1.03, "sites": 1}, "below_conduction_edge_in_hse06_ev": {"mean": 2.46, "sites": 1}, "above_valence_edge_by_site_in_hse06_ev": [null, 1.03, null, null, null, null], "notes_on_hse06": ["At 5 of the 6 sites there is no value, as a carrier lay away from the defect, the orbital nearest the gap wasn't the defect's, the changed state wasn't found on it, or a calculation failed. The mean leaves such sites out."]}, {"from_charge": "−1", "to_charge": "0", "above_valence_edge_in_hse06_ev": {"mean": 2.74, "standard_deviation": 0.49, "sites": 2}, "below_conduction_edge_in_hse06_ev": {"mean": 0.93, "standard_deviation": 0.58, "sites": 2}, "above_valence_edge_by_site_in_hse06_ev": [2.39, null, null, 3.08, null, null], "notes_on_hse06": ["At 4 of the 6 sites there is no value, as a carrier lay away from the defect, the orbital nearest the gap wasn't the defect's, the changed state wasn't found on it, or a calculation failed. The mean leaves such sites out."]}], "states_in_hse06": [{"charge": "+1", "sites_by_where_its_carriers_lie": {"some trapped elsewhere in the film": 5, "on or beside the defect": 1}, "sites_where_it_is_the_lowest_of_the_charges_tried_somewhere_in_the_gap": 6, "sites_by_unpaired_electrons": {"1": 6}, "sites_by_element_with_most_spin": {"N": 6}, "the_guests_spin_and_bonds_are_of": "the 1 of these sites with no carrier elsewhere", "spin_on_the_added_Sc_where_the_state_has_unpaired_electrons": {"mean": 0.01, "sites": 1}, "bonds_of_the_added_Sc": {"N": {"mean_number": 4.0, "mean_length_angstrom": 2.1}}, "formation_energy_in_r2scan_ev": {"mean": -0.09, "standard_deviation": 0.34, "sites": 6}}, {"charge": "0", "sites_where_it_is_the_lowest_of_the_charges_tried_somewhere_in_the_gap": 6, "sites_by_unpaired_electrons": {"0": 6}, "bonds_of_the_added_Sc": {"N": {"mean_number": 4.5, "mean_length_angstrom": 2.13}}, "formation_energy_in_r2scan_ev": {"mean": -0.1, "standard_deviation": 0.44, "sites": 6}}, {"charge": "−1", "sites_by_where_its_carriers_lie": {"some trapped elsewhere in the film": 4, "on or beside the defect": 2}, "sites_where_it_is_the_lowest_of_the_charges_tried_somewhere_in_the_gap": 5, "sites_by_unpaired_electrons": {"1": 6}, "sites_by_element_with_most_spin": {"Al": 5, "Sc": 1}, "the_guests_spin_and_bonds_are_of": "the 2 of these sites with no carrier elsewhere", "spin_on_the_added_Sc_where_the_state_has_unpaired_electrons": {"mean": 0.36, "standard_deviation": 0.26, "sites": 2}, "bonds_of_the_added_Sc": {"N": {"mean_number": 4.5, "mean_length_angstrom": 2.21}}, "formation_energy_in_r2scan_ev": {"mean": 2.7, "standard_deviation": 0.56, "sites": 6}}], "film": {"cells": 6, "atoms_in_a_cell": {"Al": 54, "N": 54}, "atoms_of_all_its_cells_by_number_of_bonds_in_r2scan": {"Al": {"3": 6, "4": 301, "5": 17}, "N": {"3": 14, "4": 291, "5": 19}}, "density_in_r2scan_rvv10_g_per_cm3": 3.12, "static_dielectric_constant_in_r2scan": 9.81, "electronic_dielectric_constant_in_r2scan": 4.37, "gap_in_hse06_ev": 3.52, "gap_in_r2scan_ev": 2.77, "cells_found_to_trap_one_hole_stably_with_nothing_added_in_hse06": "6 of 6", "level_of_that_hole_above_valence_edge_in_hse06_ev": {"mean": 0.6, "standard_deviation": 0.09, "sites": 6}, "cells_found_to_trap_one_electron_stably_with_nothing_added_in_hse06": "5 of 6", "level_of_that_electron_above_valence_edge_in_hse06_ev": {"mean": 3.32, "standard_deviation": 0.23, "sites": 6}}, "run_times": ["a batch of r²SCAN relaxations in our DFT code, 75 runs (108 atoms): 9 to 381 s each on 16 vCPUs (AMD EPYC).", "a batch of r²SCAN single points in our DFT code, 6 runs (108 atoms): 7 to 10 s each on 16 vCPUs (AMD EPYC).", "a batch of HSE06 relaxations in our DFT code, 31 runs (108 atoms): 35 to 756 s each on 16 vCPUs (AMD EPYC).", "a batch of HSE06 single points in our DFT code, 9 runs (108 atoms): 16 to 61 s each on 16 vCPUs (AMD EPYC)."]}